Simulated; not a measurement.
{"material": "amorphous Zr₀.₆Lu₀.₄O₁.₅₄N₀.₁₇ on 4H-SiC", "family": "amorphous insulators on GaN and silicon carbide", "design": {"channel": "4H-SiC", "host": "Zr", "guest": "Lu", "share": 0.4, "nitrogen": 0.1}, "what": "one periodic stack of amorphous Zr₀.₆Lu₀.₄O₁.₅₄N₀.₁₇ and 4H-SiC(0001), with two interfaces", "formula": "Lu14Zr21C120H24N8O63Si120", "method": "Quenched from the melt with the learned potential PET-MAD, and partly relaxed in r²SCAN with the channel's inner planes held. The barriers use this stack's line-up, HSE06 edges for the channel, and dielectric-dependent PBE0 edges for the vibrating glass. The channel is two mirrored halves, whose backs are capped with hydrogen and face each other across a gap.", "check_against_measurements": {"summary": "Barriers for holes were compared with 18 photoemission values from three groups, mostly of simple oxides on GaN. A change of insulator within one group's values was 0.63 eV off, against 1.03 eV for predicting no change, but among the metal oxides alone it was hardly better than predicting no change. Barriers for electrons failed the same check (1.6 eV off, no better than no change), and oxynitrides, the interface's own dipole and the other properties are unchecked.", "properties": {"barrier for holes": {"bar": "missed, with an error in a change of 0.63 eV, where 0.5 was allowed and predicting no change gives 1.03", "least_change_taken_as_resolved": "0.65 eV"}}, "failed": {"barrier for electrons": "an error in a change of 1.63 eV, against a bar of 0.50 and 1.60 for predicting no change"}}, "known_limit": "Against 12 measured cases on GaN and SiC, ten of this method's conduction edges were within about 0.8 eV, as often high as low. MgO's was about 3 eV too low, and that of an oxide of Al and Ti 1.5 eV too high. So a change in the barrier for electrons between insulators was no better than predicting none.", "caveats": ["By our own rule, a cell is partly crystallised if its cations' strongest Bragg peak is over half a perfect crystal's. Glassy ones have 0.15 to 0.4 of it, and some lie between.", "The hybrid's gaps of these glasses can miss those of real films by about 2 eV either way. Silica's is 9.9 eV against a measured 8.9 (Afanas'ev and Stesmans, 2000), and MgO's barriers on GaN are 2.3 eV for holes and 0.1 for electrons, against a measured 1.2 and 2.8 (Supardan and colleagues, 2019)."], "quench_ps": 13.8, "partly_crystallised": false, "strongest_bragg_peak_of_the_cations": 0.254, "barriers_ev": {"electrons": 0.531, "holes": 1.29}, "r2scan_gap_at_one_k_point_ev": 2.931, "largest_force_left_ev_angstrom": 0.062, "structure_from_learned_potential": {"lattice_angstrom": [[9.228, 5.328, 0.0], [-9.228, 5.328, 0.0], [0.0, 0.0, 44.203]], "sites_fractional": [["Si", 0.0012, 0.4956, 0.6219], ["Si", 0.166, 0.8354, 0.6183], ["Si", 0.0019, 0.0026, 0.618], ["Si", 0.1703, 0.3325, 0.6178], ["Si", 0.3307, 0.6681, 0.6214], ["Si", 0.3341, 0.167, 0.6187], ["Si", 0.5012, 0.5034, 0.6197], ["Si", 0.6657, 0.8346, 0.6191], ["Si", 0.5029, 0.003, 0.6247], ["Si", 0.665, 0.3371, 0.6203], ["Si", 0.8339, 0.6685, 0.6211], ["Si", 0.8357, 0.1679, 0.6196], ["C", 0.1635, 0.6651, 0.6065], ["C", 0.3368, 0.0009, 0.6063], ["C", 0.1686, 0.1662, 0.6041], ["C", 0.3351, 0.5034, 0.6057], ["C", 0.4985, 0.8356, 0.6069], ["C", 0.5, 0.3359, 0.6057], ["C", 0.6681, 0.6681, 0.6058], ["C", 0.8334, 0.0014, 0.6056], ["C", 0.6676, 0.1693, 0.6074], ["C", 0.8357, 0.5011, 0.6075], ["C", 0.9983, 0.8337, 0.6052], ["C", 0.0013, 0.3331, 0.6057], ["Si", 0.1659, 0.6659, 0.5634], ["Si", 0.3348, 0.0, 0.5634], ["Si", 0.1671, 0.1664, 0.5621], ["Si", 0.3341, 0.5012, 0.563], ["Si", 0.4992, 0.8341, 0.5638], ["Si", 0.5, 0.3339, 0.5629], ["Si", 0.6668, 0.6668, 0.563], ["Si", 0.833, 0.0003, 0.5627], ["Si", 0.6662, 0.1666, 0.5638], ["Si", 0.8341, 0.5003, 0.5637], ["Si", 0.9992, 0.8329, 0.5627], ["Si", 0.9999, 0.3336, 0.5629], ["C", 0.1667, 0.5, 0.5489], ["C", 0.3333, 0.8333, 0.5489], ["C", 0.1667, 1.0, 0.5489], ["C", 0.3333, 0.3333, 0.5489], ["C", 0.5, 0.6667, 0.5489], ["C", 0.5, 0.1667, 0.5489], ["C", 0.6667, 0.5, 0.5489], ["C", 0.8333, 0.8333, 0.5489], ["C", 0.6667, 1.0, 0.5489], ["C", 0.8333, 0.3333, 0.5489], ["C", 0.0, 0.6667, 0.5489], ["C", 0.0, 0.1667, 0.5489], ["Si", 0.1667, 0.5, 0.506], ["Si", 0.3333, 0.8333, 0.506], ["Si", 0.1667, 1.0, 0.506], ["Si", 0.3333, 0.3333, 0.506], ["Si", 0.5, 0.6667, 0.506], ["Si", 0.5, 0.1667, 0.506], ["Si", 0.6667, 0.5, 0.506], ["Si", 0.8333, 0.8333, 0.506], ["Si", 0.6667, 1.0, 0.506], ["Si", 0.8333, 0.3333, 0.506], ["Si", 0.0, 0.6667, 0.506], ["Si", 0.0, 0.1667, 0.506], ["C", 0.1667, 0.6667, 0.4918], ["C", 0.3333, 0.0, 0.4918], ["C", 0.1667, 0.1667, 0.4918], ["C", 0.3333, 0.5, 0.4918], ["C", 0.5, 0.8333, 0.4918], ["C", 0.5, 0.3333, 0.4918], ["C", 0.6667, 0.6667, 0.4918], ["C", 0.8333, 0.0, 0.4918], ["C", 0.6667, 0.1667, 0.4918], ["C", 0.8333, 0.5, 0.4918], ["C", 0.0, 0.8333, 0.4918], ["C", 0.0, 0.3333, 0.4918], ["Si", 0.1667, 0.6667, 0.4491], ["Si", 0.3333, 0.0, 0.4491], ["Si", 0.1667, 0.1667, 0.4491], ["Si", 0.3333, 0.5, 0.4491], ["Si", 0.5, 0.8333, 0.4491], ["Si", 0.5, 0.3333, 0.4491], ["Si", 0.6667, 0.6667, 0.4491], ["Si", 0.8333, 0.0, 0.4491], ["Si", 0.6667, 0.1667, 0.4491], ["Si", 0.8333, 0.5, 0.4491], ["Si", 0.0, 0.8333, 0.4491], ["Si", 0.0, 0.3333, 0.4491], ["C", 1.0, 0.5, 0.435], ["C", 0.1667, 0.8333, 0.435], ["C", 0.0, 0.0, 0.435], ["C", 0.1667, 0.3333, 0.435], ["C", 0.3333, 0.6667, 0.435], ["C", 0.3333, 0.1667, 0.435], ["C", 0.5, 0.5, 0.435], ["C", 0.6667, 0.8333, 0.435], ["C", 0.5, 1.0, 0.435], ["C", 0.6667, 0.3333, 0.435], ["C", 0.8333, 0.6667, 0.435], ["C", 0.8333, 0.1667, 0.435], ["Si", 1.0, 0.5, 0.3921], ["Si", 0.1667, 0.8333, 0.3921], ["Si", 0.0, 0.0, 0.3921], ["Si", 0.1667, 0.3333, 0.3921], ["Si", 0.3333, 0.6667, 0.3921], ["Si", 0.3333, 0.1667, 0.3921], ["Si", 0.5, 0.5, 0.3921], ["Si", 0.6667, 0.8333, 0.3921], ["Si", 0.5, 1.0, 0.3921], ["Si", 0.6667, 0.3333, 0.3921], ["Si", 0.8333, 0.6667, 0.3921], ["Si", 0.8333, 0.1667, 0.3921], ["C", 0.1667, 0.6667, 0.3779], ["C", 0.3333, 0.0, 0.3779], ["C", 0.1667, 0.1667, 0.3779], ["C", 0.3333, 0.5, 0.3779], ["C", 0.5, 0.8333, 0.3779], ["C", 0.5, 0.3333, 0.3779], ["C", 0.6667, 0.6667, 0.3779], ["C", 0.8333, 0.0, 0.3779], ["C", 0.6667, 0.1667, 0.3779], ["C", 0.8333, 0.5, 0.3779], ["C", 0.0, 0.8333, 0.3779], ["C", 0.0, 0.3333, 0.3779], ["H", 0.1667, 0.6667, 0.3536], ["H", 0.3333, 0.0, 0.3536], ["H", 0.1667, 0.1667, 0.3536], ["H", 0.3333, 0.5, 0.3536], ["H", 0.5, 0.8333, 0.3536], ["H", 0.5, 0.3333, 0.3536], ["H", 0.6667, 0.6667, 0.3536], ["H", 0.8333, 0.0, 0.3536], ["H", 0.6667, 0.1667, 0.3536], ["H", 0.8333, 0.5, 0.3536], ["H", 0.0, 0.8333, 0.3536], ["H", 0.0, 0.3333, 0.3536], ["Si", 0.0002, 0.5048, 1.0], ["Si", 0.1642, 0.8374, 0.9995], ["Si", 0.9967, 0.0013, 0.9995], ["Si", 0.1617, 0.3328, 0.0001], ["Si", 0.3255, 0.6674, 0.9992], ["Si", 0.3287, 0.1673, 0.9998], ["Si", 0.4924, 0.4989, 0.998], ["Si", 0.6656, 0.8336, 0.0001], ["Si", 0.4986, 0.0051, 0.0008], ["Si", 0.667, 0.3371, 0.0013], ["Si", 0.8299, 0.6648, 0.0004], ["Si", 0.8314, 0.1686, 0.001], ["C", 0.1642, 0.6712, 0.0146], ["C", 0.3314, 0.0021, 0.0141], ["C", 0.1625, 0.1666, 0.0141], ["C", 0.3292, 0.5008, 0.0133], ["C", 0.4983, 0.8351, 0.013], ["C", 0.4971, 0.3352, 0.0134], ["C", 0.6617, 0.6649, 0.0133], ["C", 0.8307, 0.0005, 0.0141], ["C", 0.6655, 0.169, 0.0147], ["C", 0.833, 0.502, 0.0148], ["C", 0.9961, 0.8345, 0.0136], ["C", 0.9976, 0.3355, 0.0142], ["Si", 0.1663, 0.6676, 0.057], ["Si", 0.3329, 0.0001, 0.057], ["Si", 0.1658, 0.1665, 0.0569], ["Si", 0.3328, 0.5001, 0.0565], ["Si", 0.4997, 0.8335, 0.0566], ["Si", 0.4993, 0.334, 0.0566], ["Si", 0.6654, 0.666, 0.0567], ["Si", 0.833, 0.9999, 0.0571], ["Si", 0.6665, 0.167, 0.0574], ["Si", 0.8337, 0.5006, 0.0573], ["Si", 0.9994, 0.8335, 0.0568], ["Si", 0.9998, 0.334, 0.057], ["C", 0.1667, 0.5, 0.0711], ["C", 0.3333, 0.8333, 0.0711], ["C", 0.1667, 1.0, 0.0711], ["C", 0.3333, 0.3333, 0.0711], ["C", 0.5, 0.6667, 0.0711], ["C", 0.5, 0.1667, 0.0711], ["C", 0.6667, 0.5, 0.0711], ["C", 0.8333, 0.8333, 0.0711], ["C", 0.6667, 1.0, 0.0711], ["C", 0.8333, 0.3333, 0.0711], ["C", 0.0, 0.6667, 0.0711], ["C", 0.0, 0.1667, 0.0711], ["Si", 0.1667, 0.5, 0.1139], ["Si", 0.3333, 0.8333, 0.1139], ["Si", 0.1667, 1.0, 0.1139], ["Si", 0.3333, 0.3333, 0.1139], ["Si", 0.5, 0.6667, 0.1139], ["Si", 0.5, 0.1667, 0.1139], ["Si", 0.6667, 0.5, 0.1139], ["Si", 0.8333, 0.8333, 0.1139], ["Si", 0.6667, 1.0, 0.1139], ["Si", 0.8333, 0.3333, 0.1139], ["Si", 0.0, 0.6667, 0.1139], ["Si", 0.0, 0.1667, 0.1139], ["C", 0.1667, 0.6667, 0.1282], ["C", 0.3333, 0.0, 0.1282], ["C", 0.1667, 0.1667, 0.1282], ["C", 0.3333, 0.5, 0.1282], ["C", 0.5, 0.8333, 0.1282], ["C", 0.5, 0.3333, 0.1282], ["C", 0.6667, 0.6667, 0.1282], ["C", 0.8333, 0.0, 0.1282], ["C", 0.6667, 0.1667, 0.1282], ["C", 0.8333, 0.5, 0.1282], ["C", 0.0, 0.8333, 0.1282], ["C", 0.0, 0.3333, 0.1282], ["Si", 0.1667, 0.6667, 0.1709], ["Si", 0.3333, 0.0, 0.1709], ["Si", 0.1667, 0.1667, 0.1709], ["Si", 0.3333, 0.5, 0.1709], ["Si", 0.5, 0.8333, 0.1709], ["Si", 0.5, 0.3333, 0.1709], ["Si", 0.6667, 0.6667, 0.1709], ["Si", 0.8333, 0.0, 0.1709], ["Si", 0.6667, 0.1667, 0.1709], ["Si", 0.8333, 0.5, 0.1709], ["Si", 0.0, 0.8333, 0.1709], ["Si", 0.0, 0.3333, 0.1709], ["C", 1.0, 0.5, 0.185], ["C", 0.1667, 0.8333, 0.185], ["C", 0.0, 0.0, 0.185], ["C", 0.1667, 0.3333, 0.185], ["C", 0.3333, 0.6667, 0.185], ["C", 0.3333, 0.1667, 0.185], ["C", 0.5, 0.5, 0.185], ["C", 0.6667, 0.8333, 0.185], ["C", 0.5, 1.0, 0.185], ["C", 0.6667, 0.3333, 0.185], ["C", 0.8333, 0.6667, 0.185], ["C", 0.8333, 0.1667, 0.185], ["Si", 1.0, 0.5, 0.2278], ["Si", 0.1667, 0.8333, 0.2278], ["Si", 0.0, 0.0, 0.2278], ["Si", 0.1667, 0.3333, 0.2278], ["Si", 0.3333, 0.6667, 0.2278], ["Si", 0.3333, 0.1667, 0.2278], ["Si", 0.5, 0.5, 0.2278], ["Si", 0.6667, 0.8333, 0.2278], ["Si", 0.5, 1.0, 0.2278], ["Si", 0.6667, 0.3333, 0.2278], ["Si", 0.8333, 0.6667, 0.2278], ["Si", 0.8333, 0.1667, 0.2278], ["C", 0.1667, 0.6667, 0.2421], ["C", 0.3333, 0.0, 0.2421], ["C", 0.1667, 0.1667, 0.2421], ["C", 0.3333, 0.5, 0.2421], ["C", 0.5, 0.8333, 0.2421], ["C", 0.5, 0.3333, 0.2421], ["C", 0.6667, 0.6667, 0.2421], ["C", 0.8333, 0.0, 0.2421], ["C", 0.6667, 0.1667, 0.2421], ["C", 0.8333, 0.5, 0.2421], ["C", 0.0, 0.8333, 0.2421], ["C", 0.0, 0.3333, 0.2421], ["H", 0.1667, 0.6667, 0.2663], ["H", 0.3333, 0.0, 0.2663], ["H", 0.1667, 0.1667, 0.2663], ["H", 0.3333, 0.5, 0.2663], ["H", 0.5, 0.8333, 0.2663], ["H", 0.5, 0.3333, 0.2663], ["H", 0.6667, 0.6667, 0.2663], ["H", 0.8333, 0.0, 0.2663], ["H", 0.6667, 0.1667, 0.2663], ["H", 0.8333, 0.5, 0.2663], ["H", 0.0, 0.8333, 0.2663], ["H", 0.0, 0.3333, 0.2663], ["N", 0.7779, 0.1163, 0.7792], ["Lu", 0.1402, 0.6809, 0.6868], ["O", 0.2036, 0.02, 0.771], ["N", 0.6852, 0.3674, 0.7809], ["O", 0.3289, 0.1671, 0.6559], ["O", 0.1256, 0.3195, 0.9036], ["O", 0.704, 0.6459, 0.9066], ["Lu", 0.8454, 0.9976, 0.6875], ["N", 0.5146, 0.0155, 0.6638], ["N", 0.875, 0.9864, 0.9031], ["O", 0.5067, 0.5109, 0.6573], ["O", 0.3055, 0.8692, 0.9132], ["O", 0.6151, 0.497, 0.7205], ["O", 0.1974, 0.0837, 0.8924], ["Zr", 0.7154, 0.2277, 0.6846], ["O", 0.1778, 0.5961, 0.9013], ["O", 0.4427, 0.7667, 0.7198], ["Zr", 0.4927, 0.8316, 0.9395], ["Zr", 0.0047, 0.9771, 0.8717], ["O", 0.1731, 0.3221, 0.6542], ["O", 0.4811, 0.4916, 0.9602], ["O", 0.161, 0.848, 0.9624], ["Lu", 0.6724, 0.1857, 0.9331], ["O", 0.0082, 0.0097, 0.6552], ["O", 0.8194, 0.3376, 0.7225], ["Lu", 0.3879, 0.8034, 0.8747], ["O", 0.0094, 0.5194, 0.9633], ["O", 0.9828, 0.0011, 0.9617], ["O", 0.108, 0.7254, 0.7788], ["O", 0.6697, 0.8331, 0.9616], ["O", 0.8314, 0.6682, 0.6583], ["O", 0.4608, 0.134, 0.8241], ["O", 0.1604, 0.4555, 0.8413], ["O", 0.9407, 0.9679, 0.7619], ["Zr", 0.1306, 0.6111, 0.8165], ["Lu", 0.3271, 0.5863, 0.7479], ["O", 0.5388, 0.1874, 0.7128], ["O", 0.1322, 0.2468, 0.7992], ["Zr", 0.6413, 0.3099, 0.8286], ["N", 0.7875, 0.2371, 0.844], ["Lu", 0.9258, 0.5126, 0.7547], ["O", 0.2364, 0.8926, 0.712], ["O", 0.9993, 0.4292, 0.7899], ["O", 0.8632, 0.7859, 0.8482], ["Lu", 0.7243, 0.9173, 0.754], ["Zr", 0.7952, 0.666, 0.7027], ["O", 0.4573, 0.6921, 0.9064], ["Zr", 0.8371, 0.8143, 0.9324], ["Zr", 0.3114, 0.4337, 0.8118], ["O", 0.9282, 0.0791, 0.8446], ["Lu", 0.2912, 0.4985, 0.9292], ["O", 0.5043, 0.2236, 0.9153], ["O", 0.2608, 0.1722, 0.7134], ["O", 0.6562, 0.3439, 0.658], ["O", 0.5815, 0.9906, 0.9028], ["Zr", 0.7484, 0.0587, 0.8703], ["N", 0.3169, 0.6717, 0.9606], ["O", 0.5942, 0.8673, 0.8494], ["Lu", 0.4529, 0.3324, 0.6919], ["O", 0.9712, 0.6585, 0.7167], ["Zr", 0.3081, 0.0556, 0.9251], ["O", 0.1503, 0.3236, 0.9629], ["O", 0.9944, 0.8006, 0.9059], ["Zr", 0.8431, 0.6127, 0.875], ["Zr", 0.0313, 0.8429, 0.7522], ["O", 0.6781, 0.344, 0.9644], ["N", 0.3221, 0.6657, 0.6604], ["O", 0.6178, 0.7248, 0.7789], ["O", 0.7006, 0.7885, 0.7109], ["O", 0.3114, 0.6093, 0.7953], ["Lu", 0.0016, 0.4124, 0.8788], ["O", 0.8503, 0.2235, 0.9055], ["O", 0.3159, 0.1607, 0.9633], ["O", 0.5067, 0.0158, 0.963], ["O", 0.9765, 0.572, 0.8482], ["O", 0.0059, 0.48, 0.66], ["Zr", 0.1211, 0.3804, 0.6916], ["O", 0.8263, 0.6622, 0.7604], ["Zr", 0.9859, 0.1759, 0.9321], ["Zr", 0.0909, 0.675, 0.9308], ["O", 0.1571, 0.8426, 0.6553], ["O", 0.6671, 0.833, 0.6562], ["O", 0.8955, 0.5155, 0.9088], ["O", 0.2782, 0.8075, 0.8341], ["O", 0.6675, 0.4299, 0.8662], ["Zr", 0.4879, 0.6723, 0.6828], ["O", 0.831, 0.1678, 0.9635], ["O", 0.0181, 0.1993, 0.7141], ["O", 0.8214, 0.6591, 0.963], ["O", 0.8422, 0.1692, 0.6578], ["N", 0.5299, 0.4972, 0.8177], ["Zr", 0.9277, 0.2286, 0.8099], ["O", 0.3678, 0.416, 0.7655], ["O", 0.9772, 0.897, 0.7081], ["O", 0.692, 0.0489, 0.715], ["Lu", 0.3343, 0.9594, 0.7957], ["Zr", 0.604, 0.5117, 0.7717], ["Zr", 0.665, 0.1908, 0.7554], ["O", 0.1317, 0.5312, 0.724], ["Lu", 0.6588, 0.7356, 0.8261], ["O", 0.4771, 0.9939, 0.759], ["Zr", 0.454, 0.9616, 0.7082], ["Lu", 0.6172, 0.4496, 0.9317], ["O", 0.3373, 0.472, 0.7058], ["Zr", 0.1681, 0.0091, 0.6843], ["Lu", 0.1473, 0.1768, 0.7544]]}, "structure_after_r2scan": {"lattice_angstrom": [[9.228, 5.328, 0.0], [-9.228, 5.328, 0.0], [0.0, 0.0, 44.203]], "sites_fractional": [["Si", 0.0006, 0.4968, 0.6214], ["Si", 0.1662, 0.8322, 0.6187], ["Si", 0.0031, 0.0008, 0.6184], ["Si", 0.1688, 0.3331, 0.6202], ["Si", 0.3339, 0.6664, 0.6207], ["Si", 0.3333, 0.1657, 0.619], ["Si", 0.5009, 0.5005, 0.6192], ["Si", 0.6655, 0.8319, 0.6188], ["Si", 0.5006, 0.9985, 0.6246], ["Si", 0.6652, 0.3376, 0.62], ["Si", 0.8332, 0.6671, 0.6205], ["Si", 0.839, 0.1675, 0.62], ["C", 0.1651, 0.6644, 0.6062], ["C", 0.3358, 0.9993, 0.6065], ["C", 0.1682, 0.1674, 0.6051], ["C", 0.3339, 0.4995, 0.6058], ["C", 0.5003, 0.8351, 0.6063], ["C", 0.4994, 0.3332, 0.6054], ["C", 0.6677, 0.6665, 0.6053], ["C", 0.8344, 0.0001, 0.606], ["C", 0.6687, 0.168, 0.6084], ["C", 0.8349, 0.5005, 0.6068], ["C", 0.9995, 0.8325, 0.6053], ["C", 0.0016, 0.3329, 0.606], ["Si", 0.1661, 0.6658, 0.5633], ["Si", 0.3345, 0.9996, 0.5635], ["Si", 0.1671, 0.1671, 0.5628], ["Si", 0.3333, 0.4999, 0.5632], ["Si", 0.4995, 0.834, 0.5636], ["Si", 0.4997, 0.3333, 0.5628], ["Si", 0.6667, 0.6665, 0.5629], ["Si", 0.8334, 0.0002, 0.5629], ["Si", 0.6667, 0.1664, 0.564], ["Si", 0.8339, 0.5002, 0.5635], ["Si", 0.9996, 0.8328, 0.5629], ["Si", 0.0002, 0.3334, 0.5632], ["C", 0.1667, 0.5, 0.5489], ["C", 0.3333, 0.8333, 0.5489], ["C", 0.1667, 1.0, 0.5489], ["C", 0.3333, 0.3333, 0.5489], ["C", 0.5, 0.6667, 0.5489], ["C", 0.5, 0.1667, 0.5489], ["C", 0.6667, 0.5, 0.5489], ["C", 0.8333, 0.8333, 0.5489], ["C", 0.6667, 1.0, 0.5489], ["C", 0.8333, 0.3333, 0.5489], ["C", 0.0, 0.6667, 0.5489], ["C", 0.0, 0.1667, 0.5489], ["Si", 0.1667, 0.5, 0.506], ["Si", 0.3333, 0.8333, 0.506], ["Si", 0.1667, 1.0, 0.506], ["Si", 0.3333, 0.3333, 0.506], ["Si", 0.5, 0.6667, 0.506], ["Si", 0.5, 0.1667, 0.506], ["Si", 0.6667, 0.5, 0.506], ["Si", 0.8333, 0.8333, 0.506], ["Si", 0.6667, 1.0, 0.506], ["Si", 0.8333, 0.3333, 0.506], ["Si", 0.0, 0.6667, 0.506], ["Si", 0.0, 0.1667, 0.506], ["C", 0.1667, 0.6667, 0.4918], ["C", 0.3333, 0.0, 0.4918], ["C", 0.1667, 0.1667, 0.4918], ["C", 0.3333, 0.5, 0.4918], ["C", 0.5, 0.8333, 0.4918], ["C", 0.5, 0.3333, 0.4918], ["C", 0.6667, 0.6667, 0.4918], ["C", 0.8333, 0.0, 0.4918], ["C", 0.6667, 0.1667, 0.4918], ["C", 0.8333, 0.5, 0.4918], ["C", 0.0, 0.8333, 0.4918], ["C", 0.0, 0.3333, 0.4918], ["Si", 0.1667, 0.6667, 0.4491], ["Si", 0.3333, 0.0, 0.4491], ["Si", 0.1667, 0.1667, 0.4491], ["Si", 0.3333, 0.5, 0.4491], ["Si", 0.5, 0.8333, 0.4491], ["Si", 0.5, 0.3333, 0.4491], ["Si", 0.6667, 0.6667, 0.4491], ["Si", 0.8333, 0.0, 0.4491], ["Si", 0.6667, 0.1667, 0.4491], ["Si", 0.8333, 0.5, 0.4491], ["Si", 0.0, 0.8333, 0.4491], ["Si", 0.0, 0.3333, 0.4491], ["C", 1.0, 0.5, 0.435], ["C", 0.1667, 0.8333, 0.435], ["C", 0.0, 0.0, 0.435], ["C", 0.1667, 0.3333, 0.435], ["C", 0.3333, 0.6667, 0.435], ["C", 0.3333, 0.1667, 0.435], ["C", 0.5, 0.5, 0.435], ["C", 0.6667, 0.8333, 0.435], ["C", 0.5, 1.0, 0.435], ["C", 0.6667, 0.3333, 0.435], ["C", 0.8333, 0.6667, 0.435], ["C", 0.8333, 0.1667, 0.435], ["Si", 1.0, 0.5, 0.3921], ["Si", 0.1667, 0.8333, 0.3921], ["Si", 0.0, 0.0, 0.3921], ["Si", 0.1667, 0.3333, 0.3921], ["Si", 0.3333, 0.6667, 0.3921], ["Si", 0.3333, 0.1667, 0.3921], ["Si", 0.5, 0.5, 0.3921], ["Si", 0.6667, 0.8333, 0.3921], ["Si", 0.5, 1.0, 0.3921], ["Si", 0.6667, 0.3333, 0.3921], ["Si", 0.8333, 0.6667, 0.3921], ["Si", 0.8333, 0.1667, 0.3921], ["C", 0.1667, 0.6667, 0.3779], ["C", 0.3333, 0.0, 0.3779], ["C", 0.1667, 0.1667, 0.3779], ["C", 0.3333, 0.5, 0.3779], ["C", 0.5, 0.8333, 0.3779], ["C", 0.5, 0.3333, 0.3779], ["C", 0.6667, 0.6667, 0.3779], ["C", 0.8333, 0.0, 0.3779], ["C", 0.6667, 0.1667, 0.3779], ["C", 0.8333, 0.5, 0.3779], ["C", 0.0, 0.8333, 0.3779], ["C", 0.0, 0.3333, 0.3779], ["H", 0.1667, 0.6667, 0.3536], ["H", 0.3333, 0.0, 0.3536], ["H", 0.1667, 0.1667, 0.3536], ["H", 0.3333, 0.5, 0.3536], ["H", 0.5, 0.8333, 0.3536], ["H", 0.5, 0.3333, 0.3536], ["H", 0.6667, 0.6667, 0.3536], ["H", 0.8333, 0.0, 0.3536], ["H", 0.6667, 0.1667, 0.3536], ["H", 0.8333, 0.5, 0.3536], ["H", 0.0, 0.8333, 0.3536], ["H", 0.0, 0.3333, 0.3536], ["Si", 0.0014, 0.5032, 0.0003], ["Si", 0.166, 0.8351, 0.9991], ["Si", 0.9984, 0.9986, 0.9995], ["Si", 0.1626, 0.3307, 0.0003], ["Si", 0.326, 0.6651, 0.9985], ["Si", 0.3304, 0.1654, 0.9995], ["Si", 0.4943, 0.497, 0.9987], ["Si", 0.669, 0.832, 0.0], ["Si", 0.5008, 0.0037, 0.0001], ["Si", 0.67, 0.3345, 0.0011], ["Si", 0.8294, 0.6613, 0.0007], ["Si", 0.834, 0.1666, 0.0007], ["C", 0.1661, 0.6697, 0.0146], ["C", 0.3331, 0.0004, 0.0138], ["C", 0.1644, 0.1649, 0.014], ["C", 0.3302, 0.4993, 0.0133], ["C", 0.4998, 0.8333, 0.0124], ["C", 0.4993, 0.3331, 0.0133], ["C", 0.6628, 0.6634, 0.0138], ["C", 0.833, 0.9991, 0.0142], ["C", 0.6673, 0.1666, 0.0145], ["C", 0.834, 0.4998, 0.0151], ["C", 0.9975, 0.8319, 0.0134], ["C", 0.9988, 0.334, 0.0143], ["Si", 0.1667, 0.6674, 0.0568], ["Si", 0.3332, 0.9998, 0.0567], ["Si", 0.1661, 0.1661, 0.0568], ["Si", 0.3328, 0.4999, 0.0564], ["Si", 0.4997, 0.833, 0.0563], ["Si", 0.4996, 0.3334, 0.0565], ["Si", 0.6655, 0.6657, 0.0567], ["Si", 0.8334, 0.9997, 0.057], ["Si", 0.6668, 0.1666, 0.0572], ["Si", 0.8338, 0.5001, 0.0573], ["Si", 0.9997, 0.833, 0.0566], ["Si", 0.9998, 0.3336, 0.0569], ["C", 0.1667, 0.5, 0.0711], ["C", 0.3333, 0.8333, 0.0711], ["C", 0.1667, 1.0, 0.0711], ["C", 0.3333, 0.3333, 0.0711], ["C", 0.5, 0.6667, 0.0711], ["C", 0.5, 0.1667, 0.0711], ["C", 0.6667, 0.5, 0.0711], ["C", 0.8333, 0.8333, 0.0711], ["C", 0.6667, 1.0, 0.0711], ["C", 0.8333, 0.3333, 0.0711], ["C", 0.0, 0.6667, 0.0711], ["C", 0.0, 0.1667, 0.0711], ["Si", 0.1667, 0.5, 0.1139], ["Si", 0.3333, 0.8333, 0.1139], ["Si", 0.1667, 1.0, 0.1139], ["Si", 0.3333, 0.3333, 0.1139], ["Si", 0.5, 0.6667, 0.1139], ["Si", 0.5, 0.1667, 0.1139], ["Si", 0.6667, 0.5, 0.1139], ["Si", 0.8333, 0.8333, 0.1139], ["Si", 0.6667, 1.0, 0.1139], ["Si", 0.8333, 0.3333, 0.1139], ["Si", 0.0, 0.6667, 0.1139], ["Si", 0.0, 0.1667, 0.1139], ["C", 0.1667, 0.6667, 0.1282], ["C", 0.3333, 0.0, 0.1282], ["C", 0.1667, 0.1667, 0.1282], ["C", 0.3333, 0.5, 0.1282], ["C", 0.5, 0.8333, 0.1282], ["C", 0.5, 0.3333, 0.1282], ["C", 0.6667, 0.6667, 0.1282], ["C", 0.8333, 0.0, 0.1282], ["C", 0.6667, 0.1667, 0.1282], ["C", 0.8333, 0.5, 0.1282], ["C", 0.0, 0.8333, 0.1282], ["C", 0.0, 0.3333, 0.1282], ["Si", 0.1667, 0.6667, 0.1709], ["Si", 0.3333, 0.0, 0.1709], ["Si", 0.1667, 0.1667, 0.1709], ["Si", 0.3333, 0.5, 0.1709], ["Si", 0.5, 0.8333, 0.1709], ["Si", 0.5, 0.3333, 0.1709], ["Si", 0.6667, 0.6667, 0.1709], ["Si", 0.8333, 0.0, 0.1709], ["Si", 0.6667, 0.1667, 0.1709], ["Si", 0.8333, 0.5, 0.1709], ["Si", 0.0, 0.8333, 0.1709], ["Si", 0.0, 0.3333, 0.1709], ["C", 1.0, 0.5, 0.185], ["C", 0.1667, 0.8333, 0.185], ["C", 0.0, 0.0, 0.185], ["C", 0.1667, 0.3333, 0.185], ["C", 0.3333, 0.6667, 0.185], ["C", 0.3333, 0.1667, 0.185], ["C", 0.5, 0.5, 0.185], ["C", 0.6667, 0.8333, 0.185], ["C", 0.5, 1.0, 0.185], ["C", 0.6667, 0.3333, 0.185], ["C", 0.8333, 0.6667, 0.185], ["C", 0.8333, 0.1667, 0.185], ["Si", 1.0, 0.5, 0.2278], ["Si", 0.1667, 0.8333, 0.2278], ["Si", 0.0, 0.0, 0.2278], ["Si", 0.1667, 0.3333, 0.2278], ["Si", 0.3333, 0.6667, 0.2278], ["Si", 0.3333, 0.1667, 0.2278], ["Si", 0.5, 0.5, 0.2278], ["Si", 0.6667, 0.8333, 0.2278], ["Si", 0.5, 1.0, 0.2278], ["Si", 0.6667, 0.3333, 0.2278], ["Si", 0.8333, 0.6667, 0.2278], ["Si", 0.8333, 0.1667, 0.2278], ["C", 0.1667, 0.6667, 0.2421], ["C", 0.3333, 0.0, 0.2421], ["C", 0.1667, 0.1667, 0.2421], ["C", 0.3333, 0.5, 0.2421], ["C", 0.5, 0.8333, 0.2421], ["C", 0.5, 0.3333, 0.2421], ["C", 0.6667, 0.6667, 0.2421], ["C", 0.8333, 0.0, 0.2421], ["C", 0.6667, 0.1667, 0.2421], ["C", 0.8333, 0.5, 0.2421], ["C", 0.0, 0.8333, 0.2421], ["C", 0.0, 0.3333, 0.2421], ["H", 0.1667, 0.6667, 0.2663], ["H", 0.3333, 0.0, 0.2663], ["H", 0.1667, 0.1667, 0.2663], ["H", 0.3333, 0.5, 0.2663], ["H", 0.5, 0.8333, 0.2663], ["H", 0.5, 0.3333, 0.2663], ["H", 0.6667, 0.6667, 0.2663], ["H", 0.8333, 0.0, 0.2663], ["H", 0.6667, 0.1667, 0.2663], ["H", 0.8333, 0.5, 0.2663], ["H", 0.0, 0.8333, 0.2663], ["H", 0.0, 0.3333, 0.2663], ["N", 0.8, 0.0967, 0.7782], ["Lu", 0.1658, 0.6707, 0.6863], ["O", 0.2231, 0.9994, 0.7716], ["N", 0.7092, 0.3492, 0.779], ["O", 0.3276, 0.1636, 0.6562], ["O", 0.1409, 0.3085, 0.9043], ["O", 0.7213, 0.6323, 0.9058], ["Lu", 0.8376, 0.9689, 0.6874], ["N", 0.5125, 0.0094, 0.6641], ["N", 0.8874, 0.9755, 0.9027], ["O", 0.5066, 0.5035, 0.6565], ["O", 0.3214, 0.8613, 0.9132], ["O", 0.6395, 0.4723, 0.7208], ["O", 0.2116, 0.071, 0.8925], ["Zr", 0.6879, 0.2014, 0.6808], ["O", 0.2023, 0.5896, 0.8995], ["O", 0.4107, 0.7395, 0.7188], ["Zr", 0.5037, 0.8285, 0.9396], ["Zr", 0.0203, 0.964, 0.8716], ["O", 0.1611, 0.327, 0.6571], ["O", 0.4832, 0.4882, 0.9608], ["O", 0.1675, 0.844, 0.9618], ["Lu", 0.6854, 0.1833, 0.9318], ["O", 0.01, 0.0039, 0.6555], ["O", 0.8398, 0.3074, 0.7174], ["Lu", 0.4007, 0.7869, 0.8749], ["O", 0.0119, 0.5186, 0.9639], ["O", 0.9873, 0.9949, 0.9618], ["O", 0.1295, 0.7007, 0.7761], ["O", 0.6758, 0.8298, 0.9619], ["O", 0.8295, 0.666, 0.6576], ["O", 0.4804, 0.1205, 0.8251], ["O", 0.1761, 0.4347, 0.84], ["O", 0.9643, 0.9438, 0.7629], ["Zr", 0.1519, 0.5909, 0.8147], ["Lu", 0.3196, 0.5509, 0.7463], ["O", 0.5475, 0.1743, 0.7144], ["O", 0.1492, 0.225, 0.8], ["Zr", 0.6598, 0.2994, 0.8276], ["N", 0.8089, 0.2252, 0.843], ["Lu", 0.9387, 0.4891, 0.7525], ["O", 0.2365, 0.8797, 0.713], ["O", 0.0263, 0.4107, 0.7865], ["O", 0.8834, 0.7704, 0.8486], ["Lu", 0.7526, 0.8964, 0.7552], ["Zr", 0.8074, 0.6473, 0.7022], ["O", 0.4773, 0.6844, 0.9084], ["Zr", 0.8505, 0.8033, 0.9316], ["Zr", 0.333, 0.4119, 0.8109], ["O", 0.9393, 0.0603, 0.8439], ["Lu", 0.303, 0.4908, 0.93], ["O", 0.5139, 0.2194, 0.9157], ["O", 0.2685, 0.1559, 0.714], ["O", 0.6543, 0.3429, 0.6577], ["O", 0.5959, 0.982, 0.903], ["Zr", 0.7634, 0.0436, 0.8699], ["N", 0.316, 0.6669, 0.9596], ["O", 0.6093, 0.8477, 0.8507], ["Lu", 0.454, 0.3299, 0.6927], ["O", 0.984, 0.6375, 0.7148], ["Zr", 0.321, 0.0476, 0.926], ["O", 0.1526, 0.3219, 0.9632], ["O", 0.0082, 0.7906, 0.9064], ["Zr", 0.8672, 0.5983, 0.8751], ["Zr", 0.0547, 0.8214, 0.7508], ["O", 0.6846, 0.3379, 0.9643], ["N", 0.3358, 0.667, 0.6588], ["O", 0.6525, 0.7107, 0.7813], ["O", 0.6992, 0.7627, 0.7116], ["O", 0.3369, 0.5907, 0.7947], ["Lu", 0.0221, 0.4007, 0.8776], ["O", 0.8636, 0.2134, 0.9046], ["O", 0.3202, 0.1584, 0.9628], ["O", 0.5116, 0.014, 0.9623], ["O", 0.9972, 0.5584, 0.8463], ["O", 0.0034, 0.4847, 0.659], ["Zr", 0.0374, 0.3255, 0.6912], ["O", 0.8487, 0.6428, 0.7599], ["Zr", 0.9944, 0.1671, 0.9324], ["Zr", 0.1167, 0.6681, 0.9313], ["O", 0.161, 0.8329, 0.6559], ["O", 0.6665, 0.8281, 0.6559], ["O", 0.9281, 0.5082, 0.9079], ["O", 0.2973, 0.7873, 0.8331], ["O", 0.693, 0.4166, 0.8659], ["Zr", 0.4908, 0.661, 0.683], ["O", 0.8369, 0.1637, 0.9633], ["O", 0.0091, 0.1585, 0.7142], ["O", 0.8134, 0.6475, 0.9636], ["O", 0.8507, 0.1683, 0.6591], ["N", 0.5522, 0.471, 0.8171], ["Zr", 0.9464, 0.2128, 0.8097], ["O", 0.3831, 0.3923, 0.7658], ["O", 0.9785, 0.8752, 0.7076], ["O", 0.6853, 0.0174, 0.715], ["Lu", 0.3559, 0.9462, 0.7968], ["Zr", 0.6263, 0.4951, 0.7709], ["Zr", 0.6894, 0.1698, 0.7538], ["O", 0.127, 0.492, 0.7211], ["Lu", 0.6749, 0.7115, 0.8282], ["O", 0.4938, 0.9824, 0.7595], ["Zr", 0.4534, 0.9463, 0.7117], ["Lu", 0.6197, 0.4445, 0.9331], ["O", 0.384, 0.4776, 0.7082], ["Zr", 0.1682, 0.9986, 0.684], ["Lu", 0.1614, 0.1519, 0.7556]]}, "definitions": "The barrier for holes is the channel's valence edge less the insulator's, and that for electrons is the insulator's conduction edge less the channel's. By our own rule, the glass's valence edge passes over one filled level for every 20 anions, which in oxides usually puts it 0.2 to 0.7 eV under the highest, and with nitrogen can put it further. Its conduction edge passes over up to as many empty levels that are spread over fewer than ten atoms.", "run_times": ["r²SCAN and HSE06 on the channel's crystal (8 atoms): 8 s on 16 vCPUs (Intel Xeon).", "melt, quench and vibrations of the glass with PET-MAD, 6 runs (95 atoms): 1,114 to 2,303 s each on 4 vCPUs (AMD EPYC, Intel Xeon).", "r²SCAN relaxation of the glass in the DFT code, 6 runs (95 atoms): 210 to 683 s each on 16 vCPUs (Intel Xeon).", "levels of the glass in the DFT code, once with HSE06 and twice with dielectric-dependent PBE0, 6 runs (95 atoms): 514 to 1,696 s each on 16 vCPUs (Intel Xeon).", "melt and quench of the insulator on the channel with PET-MAD, 10 runs (274 atoms): 1,261 to 1,899 s each on 16 vCPUs (AMD EPYC).", "r²SCAN relaxation of the stack in the DFT code, 10 runs (370 atoms): 257 to 651 s each on 16 vCPUs (Intel Xeon)."]}